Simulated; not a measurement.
{"property": "capture of carriers at a defect's level", "host": "α-Al₂O₃", "formula": "Al2O3", "space_group": "R-3c", "defect": "Ca on a site of Al next to a vacancy of O", "symbol": "Ca_Al–v_O", "level": "(0/-1)", "series": ["Capture at the levels of Ca_Al–v_O in α-Al₂O₃", "Capture at the (0/-1) level of Ca_Al in α-Al₂O₃, alone and with a neighbouring defect", "Capture at the (0/-1) level of v_O in α-Al₂O₃, alone and with a neighbouring defect"], "method": "Every value is calculated by DFT, and not measured, in our plane-wave PAW DFT code. Each is under its method's name: the screened hybrid HSE06; DD-r²SCAN, which is r²SCAN with a share of 1/ε∞ = 0.322 of unscreened exact exchange; the middle-range hybrid HISS; or plain r²SCAN, whose gap is too narrow. The cell has 190 sites, on r²SCAN's lattice, with one mean-value k-point and smooth cutoffs centred on 510 eV (HSE06 and HISS) and 540 eV (DD-r²SCAN and r²SCAN). Each charge's start came from a search of many sites, shapes and spins in r²SCAN and HSE06, on an earlier build. HSE06 relaxed those starts. To find two states that a downhill path joins, one charge's structure is then given the other charge and relaxed. Each method relaxed both states at those spins, and followed each along the line through the minima, with closed shells kept unpolarised. Lower electronic states were searched for at both minima's structures, and not at the other points. The points take a looser SCF tolerance than the default, which moved a test's energy by under 0.2 meV. Where the carrier leaves its orbital on the defect, the difference of the two curves is extended as a straight line. Levels have Kumagai and Oba's correction (Phys. Rev. B 89, 195205), and count from that method's own band edges. The ions beyond the cell are added, as a second vibration that a point charge displaces, to the relaxation energies, Huang–Rhys factors, light, barriers and cross-sections. Cross-sections follow Alkauskas, Yan and Van de Walle (Phys. Rev. B 90, 075202), on each method's anharmonic curves. All take HSE06's electron–phonon coupling with the bands within 26 meV of the edge, uncorrected for the cell's charge, and a point charge's Sommerfeld factor at HSE06's harmonic mean mass. That analysis is by our own code. There is no spin–orbit coupling, dispersion term, vibrational entropy or narrowing of the gap by vibrations.", "lab_check": {"result": "This kind missed most of the marks that were set before it was compared with measurements. Only its levels passed. The figures are HSE06's, mostly for Si, Ge and GaN, and no gate oxide or silicon nitride was checked.", "levels": "Passed in HSE06 and DD-r²SCAN, and missed in the other two. 55 of 57 were found, and missed by 0.13 eV on average (10% of the gap), and by up to 0.67. DD-r²SCAN's missed by 0.13, HISS's by 0.18 and r²SCAN's by 0.28. Differences within a host missed by 0.14 eV, which is 90% of their mean size, though those over 0.2 eV had the right sign in 93% of pairs. The only three in oxides (Ga₂O₃ and ZnO) were all about 0.4 eV too shallow (34 to 71% of their depth). HSE06's gaps of GaN and AlN are 8% too narrow, and the other hybrids' 5 to 16% too wide. Oxides' gaps may be further off.", "relaxation_energies": "Missed. 20 were too large by 0.17 eV on average (53% of the measured mean), as an offset and not a factor, and the other hybrids' were larger still. In GaN about 0.07 eV of that comes from how the measured ones are defined. Changes within a host were good to 28%, and those over 0.1 eV had the right sign in 96% of pairs. Ten phonon energies were 37% too low, largely as they leave out the ions beyond the cell.", "light": "Missed. All 16 energies were too low, by 0.45 eV on average (17%; DD-r²SCAN's missed by 12% and HISS's by 11%) and by up to 1.3 in ZnO, though changes over 0.2 eV within a host all had the right sign. Ten widths in GaN were within 11% on average, but their order was unreliable.", "cross_sections": "Missed badly. 30 of 44 got a value. The 16 that release under three times their relaxation energy were off by a median factor of 10, and by up to 10⁵. The other 14 were off by a median factor of about 6,000, and by up to 10¹⁰ or more, nearly all too low, as were all 7 at attractive centres.", "barriers": "Missed. The cross-sections' own had a value for only 11, which missed by 0.02 eV on average, or as much as their size. Of the 16 classical barriers on the curves, 8 were under 0.1 eV, and the rest were 0.12 to 2.3 eV. So a high barrier or a small cross-section here doesn't show that the real capture is slow."}, "known_error": "A random sample, of 69 levels of 25 defects, was repeated in HSE06 in a cell about twice as large, at one k-point. In gaps over 2 eV the levels moved by 0.3% of the gap on average, the relaxation energies by 1.5% of their mean and the barriers by 5% of theirs. In narrower gaps those were 1.3%, 7% and 27%, the last mostly in a few cases. Cross-sections typically moved under twofold, but at worst by over 10⁵ (in Ge). By the later, fuller set of those repeats, about one in nine distances between the minima, and one in seven Huang–Rhys factors, moved by 10% or more. Searching 26 crossings in all coordinates changed their barriers by about 20% of their mean, and lowered 5 by over 0.1 eV. In a small cell, VASP's HSE06 repeated 172 sums of the two relaxation energies to 0.3% of their mean in the wider gaps, and to 0.5% in the narrower. In one more it ended in another electronic state, and was 55% higher. A barrier that rests on an extended curve is rough. Searching 61 defects again, with three times the random moves, found a lower state at 7 of their 183 stable charges (4%).", "definitions": "Q is the mass-weighted distance along the straight line from the higher charge's minimum (x = 0) to the lower's (x = 1). A charge's relaxation energy is its energy at the other's structure above its own minimum. Its phonon energy is from the cell's curvature along Q about that minimum, and its Huang–Rhys factor counts the phonons in its relaxation. A barrier on the curves is the least classical energy at which the two states meet, with the carrier at its band's edge. Tunnelling or a crossing off the line can make a real activation energy far lower, and a repulsive centre's field adds to it. Marcus's is (released − λ)²/4λ, for the mean relaxation energy λ, where the two are within twofold. A capture is inverted if it releases more than the final charge's relaxation energy. Light's energies are vertical ones, between the level and that band's edge. They're given where they lie in the gap and both charges keep the carrier on the defect, and don't show that it glows. A width is at half height, for a Gaussian. It takes one vibration along the line for all those in the cell, and so is narrower than they would give wherever soft and stiff ones both take part. A cross-section is for direct capture by many phonons alone, into one final structure, and is the coefficient over √(3kT/m), with the density-of-states mass. It leaves out capture through excited or hydrogen-like states, other vibrations, Auger capture and light, so a real one can be far larger. The carrier is taken to be in its band, though many oxides trap holes by themselves. A host's atom between the sites, with an empty site beside it, has sometimes just swung aside by about 1 Å, with its bonds whole. A small v is a vacancy.", "band_gap_eV": {"HSE06": 8.11, "DD-r²SCAN": 10.15, "HISS": 9.45, "r²SCAN": 7.15}, "level_above_valence_band_eV": {"HSE06": 4.95, "DD-r²SCAN": 6.18, "HISS": 5.7, "r²SCAN": 4.25}, "distance_between_the_minima_u½Å": {"HSE06": 1.69, "DD-r²SCAN": 1.68, "HISS": 1.7, "r²SCAN": 1.68}, "longest_move_of_an_atom_Å": {"HSE06": 0.19, "DD-r²SCAN": 0.19, "HISS": 0.2, "r²SCAN": 0.19}, "part_of_each_relaxation_energy_from_ions_beyond_the_cell_eV": 0.39, "states": [{"charge": 0, "net_spin_μB": 1, "structure_in_HSE06": "One Ca lies 0.43 Å from a 6-fold site of Al, with 5 O at 2.10 to 2.44 Å. A 4-fold site of O is empty, 1.51 Å from the Ca.", "relaxation_energy_eV": {"HSE06": 1.57, "DD-r²SCAN": 1.63, "HISS": 1.66, "r²SCAN": 1.53}, "phonon_energy_meV": {"HSE06": 59, "DD-r²SCAN": 60, "HISS": 60, "r²SCAN": 58}, "Huang_Rhys_factor": {"HSE06": 24.0, "DD-r²SCAN": 24.0, "HISS": 25.0, "r²SCAN": 23.0}}, {"charge": -1, "net_spin_μB": 0, "structure_in_HSE06": "One Ca lies 0.39 Å from a 6-fold site of Al, with 5 O at 2.09 to 2.42 Å. A 4-fold site of O is empty, 1.56 Å from the Ca.", "relaxation_energy_eV": {"HSE06": 1.52, "DD-r²SCAN": 1.58, "HISS": 1.6, "r²SCAN": 1.49}, "phonon_energy_meV": {"HSE06": 59, "DD-r²SCAN": 61, "HISS": 61, "r²SCAN": 58}, "Huang_Rhys_factor": {"HSE06": 23.0, "DD-r²SCAN": 23.0, "HISS": 24.0, "r²SCAN": 22.0}}], "electron_capture": {"reaction": "Ca_Al–v_O(0) + e⁻ → Ca_Al–v_O(-1)", "centre": "neutral", "energy_released_eV": {"HSE06": 3.17, "DD-r²SCAN": 3.97, "HISS": 3.74, "r²SCAN": 2.9}, "Marcus's_barrier_eV": {"HSE06": 0.43, "DD-r²SCAN": 0.88, "HISS": 0.68, "r²SCAN": 0.32}, "emitted_light_eV": {"HSE06": 1.65, "DD-r²SCAN": 2.4, "HISS": 2.14, "r²SCAN": 1.42}, "its_width_at_0_K_eV": {"HSE06": 0.76, "DD-r²SCAN": 0.78, "HISS": 0.78, "r²SCAN": 0.75}, "absorbed_light_that_frees_the_carrier_eV": {"HSE06": 4.74, "DD-r²SCAN": 5.6, "HISS": 5.4, "r²SCAN": 4.43}, "direct_multiphonon_cross_section_at_300_K_cm²": {"HSE06": 8.9e-18, "DD-r²SCAN": 3.6e-21, "HISS": 9.3e-20, "r²SCAN": 6.5e-17}, "its_range_among_the_hybrids_in_decades": 3.4, "in_HSE06": {"coupling_eV_per_u½Å": 0.14, "coupling_taken_at": "Ca_Al–v_O(-1)", "Sommerfeld_factor_at_300_K": 1.0, "coefficient_at_300_K_cm³_per_s": 1.7e-10, "cross_section_cm²": {"150 K": 6.3e-18, "450 K": 2e-17}, "its_activation_energy_near_300_K_eV": 0.04}}, "hole_capture": {"reaction": "Ca_Al–v_O(-1) + h⁺ → Ca_Al–v_O(0)", "centre": "attractive", "energy_released_eV": {"HSE06": 4.95, "DD-r²SCAN": 6.18, "HISS": 5.7, "r²SCAN": 4.25}, "barrier_on_the_curves_eV": {"DD-r²SCAN": "over 2.5", "HISS": "over 2.5"}, "Marcus's_barrier_eV": {"HSE06": 1.87, "DD-r²SCAN": "over 2.5", "HISS": "over 2.5", "r²SCAN": 1.24}, "emitted_light_eV": {"HSE06": 3.38, "DD-r²SCAN": 4.55, "HISS": 4.05, "r²SCAN": 2.72}, "its_width_at_0_K_eV": {"HSE06": 0.79, "DD-r²SCAN": 0.81, "HISS": 0.81, "r²SCAN": 0.78}, "absorbed_light_that_frees_the_carrier_eV": {"HSE06": 6.47, "DD-r²SCAN": 7.75, "HISS": 7.31, "r²SCAN": 5.73}, "doubts_on_the_cross_section": "In HSE06 the capture releases over three times its relaxation energy, where one vibration gives far too little, and other routes usually take over. An attractive centre often captures much faster through its hydrogen-like states.", "direct_multiphonon_cross_section_at_300_K_cm²": {"HSE06": "under 1e-24", "DD-r²SCAN": "under 1e-24", "HISS": "under 1e-24", "r²SCAN": "under 1e-24"}, "in_HSE06": {"coupling_eV_per_u½Å": 0.0021, "coupling_taken_at": "Ca_Al–v_O(0)", "Sommerfeld_factor_at_300_K": 15.0}}, "agreement_between_methods": {"the_level_lies": {"in the gap's upper half": "HSE06, DD-r²SCAN, HISS and r²SCAN"}, "the_lower_barrier_on_the_curves_is": {"the electron's": "HSE06, DD-r²SCAN, HISS and r²SCAN"}, "the_electron's_capture_is": {"inverted": "HSE06, DD-r²SCAN, HISS and r²SCAN"}, "the_hole's_capture_is": {"inverted": "HSE06, DD-r²SCAN, HISS and r²SCAN"}, "range_of_λ_among_the_hybrids_as_percent_of_its_mean": 5}, "atoms_in_HSE06": {"orbital_that_takes_the_carrier": "By Löwdin's projections at x = 0.5 and one k-point, which can make like atoms differ, it has 28% on Al1 (mostly p), 18% on Al2 (mostly p), 12% on Al3 (mostly p) and 10% on Ca1 (mostly s), and 1% on the half of the atoms that is furthest from the defect.", "bonds_and_near_distances_that_change_most_Å_from_0_to_-1": ["Al3–Al1 3.794 → 3.488", "Al1–Al2 2.908 → 2.664", "Al3–Al2 2.821 → 2.650", "O11–Al1 1.856 → 2.002", "O10–Al2 1.801 → 1.883", "O5–Ca1 2.948 → 3.029", "O7–Al4 2.097 → 2.025", "O9–Al1 1.946 → 2.015", "O7–Ca1 2.962 → 3.029"], "shortest_distances_between_a_vacancy's_neighbours_Å": ["Al–Al 2.82 → 2.65 (2.65 in the perfect crystal)", "Al–Al 2.91 → 2.66 (2.79 in the perfect crystal)", "Al–Ca 2.86 → 2.80 (2.79 in the perfect crystal)", "Al–Ca 3.03 → 2.92 (3.22 in the perfect crystal)", "Al–Ca 3.20 → 3.14 (3.50 in the perfect crystal)", "Al–Al 3.79 → 3.49 (3.50 in the perfect crystal)"], "columns": "atom | place at x = 0, in Å from the defect's middle | move to x = 1, in Å | moments at x = 0 and 1, in μB", "nearest_atoms": ["Ca1 | -0.40 0.59 -0.24 | -0.02 0.04 -0.02 | 0.19 0.00", "Al1 | -0.57 -2.09 1.16 | 0.12 0.11 -0.10 | 0.22 0.00", "Al2 | 1.92 -0.64 1.60 | -0.09 -0.02 -0.08 | 0.15 0.00", "O1 | 0.31 2.50 0.28 | 0.02 0.02 0.00 | 0.00 0.00", "O2 | -2.44 0.65 0.27 | -0.02 0.00 0.00 | 0.00 0.00", "Al3 | 1.99 -0.61 -1.22 | -0.08 -0.02 0.09 | 0.09 0.00", "O3 | -1.31 -0.55 -2.00 | -0.01 0.00 -0.01 | 0.00 0.00", "O4 | 1.04 0.71 -2.01 | -0.01 0.01 0.00 | 0.01 0.00", "O5 | 2.51 0.63 0.21 | 0.06 0.04 0.01 | 0.03 0.00", "O6 | 2.57 -1.84 0.22 | 0.07 -0.05 -0.01 | 0.05 0.00", "O7 | 1.08 0.85 2.31 | 0.02 0.04 0.04 | 0.02 0.00", "O8 | 0.94 -1.99 2.41 | 0.02 -0.03 0.05 | 0.05 0.00", "O9 | -1.24 -0.70 2.34 | -0.01 0.01 0.03 | 0.03 0.00", "O10 | 3.53 -0.71 2.40 | -0.03 -0.01 -0.01 | 0.00 0.00", "O11 | -1.25 -3.26 2.42 | 0.01 0.03 -0.03 | 0.00 0.00", "Al4 | 1.86 2.18 3.74 | -0.01 -0.01 -0.01 | 0.00 0.00"]}, "curves_in_HSE06": {"columns": "x | Q in u½Å | the cell's energy in eV above its own minimum, of Ca_Al–v_O(0) | of Ca_Al–v_O(-1). Brackets mark a point that the curve leaves out, as one charge's electrons are changing their state there or before it, and a dash one that wasn't obtained.", "points": ["-1.49 | -2.52 | 2.601 | (6.112)", "-1.10 | -1.85 | 1.401 | 4.541", "-0.72 | -1.21 | 0.600 | 3.167", "-0.35 | -0.58 | 0.140 | 1.999", "0.00 | 0.00 | 0.000 | 1.126", "0.25 | 0.42 | 0.073 | 0.641", "0.50 | 0.84 | 0.293 | 0.289", "0.75 | 1.26 | 0.659 | 0.073", "1.00 | 1.69 | 1.173 | 0.000", "1.35 | 2.27 | 2.133 | 0.145", "1.70 | 2.87 | 3.421 | 0.607", "2.06 | 3.48 | 5.008 | 1.408", "2.43 | 4.10 | 6.910 | 2.610"]}, "host_crystal": {"primitive_cell_Å": ["-4.7596 0.0000 0.0000", "2.3798 -4.1219 0.0000", "-2.3798 1.3740 4.3321"], "supercell_matrix": [[-2, -3, -1], [0, 2, -1], [3, 0, -1]], "nearest_image_Å": 12.7, "means_over_directions_in_r²SCAN": {"optical_permittivity": 3.1, "static_permittivity": 10.1, "mean_longitudinal_optical_phonon_meV": 108}, "masses_of_one_band_and_valley_in_HSE06": {"electron": {"density_of_states": 0.38, "harmonic_mean": 0.38}, "hole": {"density_of_states": 2.1, "harmonic_mean": 0.9}}}, "run_times": ["HSE06 relaxation and search for lower electronic states in our DFT code, 3 runs (189 atoms): 17 to 23 s each on one H100.", "HSE06 in our DFT code: both charges' relaxations, the points of both curves, and the searches for lower electronic states (189 atoms): 155 s on one H100.", "HSE06 relaxation of the perfect supercell, and band edges in the primitive cell, in our DFT code (190 atoms): 22 s on one H200.", "HSE06 electron–phonon couplings with the band edges in our DFT code (189 atoms): 98 s on one H100.", "DD-r²SCAN in our DFT code: both charges' relaxations, the points of both curves, and the searches for lower electronic states (189 atoms): 239 s on one H100.", "DD-r²SCAN relaxation of the perfect supercell, and band edges in the primitive cell, in our DFT code (190 atoms): 14 s on one H200.", "HISS in our DFT code: both charges' relaxations, the points of both curves, and the searches for lower electronic states (189 atoms): 204 s on one H100.", "HISS relaxation of the perfect supercell, and band edges in the primitive cell, in our DFT code (190 atoms): 28 s on one H200.", "r²SCAN in our DFT code: both charges' relaxations, the points of both curves, and the searches for lower electronic states (189 atoms): 598 s on 32 vCPUs (Intel Xeon 6975P-C).", "r²SCAN relaxation of the perfect supercell, and band edges in the primitive cell, in our DFT code (190 atoms): 12 s on 32 vCPUs (AMD EPYC)."]}